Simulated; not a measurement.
{"formula": "RhS4", "space_group": "P2_1/c", "property": "band gap", "method": {"name": "HSE06, without phonons or spin–orbit coupling", "program": "dft", "known_error": "In our tests HSE06 closed several narrow gaps, of up to 0.3 eV, and an optical one of 0.75 eV. A zero can also be false where the real crystal has a lower symmetry."}, "notes": ["The calculation keeps the crystal's symmetry, so it could miss a gap that needs orbitals or charges to order, or atoms to pair."], "structure": {"cell": {"a": 6.331, "b": 4.655, "c": 6.498, "beta": 90.35}, "sites": [["Rh", "2a", 0, 0, 0], ["S", "4e", 0.1897, 0.1674, 0.7119], ["S", "4e", 0.2777, 0.6768, 0.0449]], "relaxed_in": "r²SCAN+rVV10", "starting_structure": "a calculated one from the Alexandria database"}, "values": {"band_gap_eV": 0.0}, "ground_state": {"method": "r²SCAN+rVV10", "program": "dft", "energy_above_hull_meV_per_atom": 84, "band_gap_eV": 0.0, "magnetic_order": "none"}, "run_times": {"this_property": ["HSE06 single point with band energies (10 atoms, 80 k-points, bands at 10 k-points): 23 s on 16 vCPUs (AMD EPYC).", "HSE06 single point (10 atoms, 80 k-points): 16 s on 16 vCPUs (AMD EPYC).", "Together these used 10 vCPU-minutes."]}}